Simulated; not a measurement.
{"property": "formation energy and charge levels of a defect in a 2D semiconductor or insulator", "host": "monolayer WS₂ (2H) under 4% biaxial tension", "formula": "WS2", "defect": "P on a site of S", "symbol": "P_S", "series": ["Atoms on a site of S, in monolayer WS₂ under 4% biaxial tension, with what is put in changing", "P_S in monolayer WS₂, with the biaxial strain changing"], "method": "Plane-wave PAW DFT in our DFT code, on a free-standing monolayer that repeats only in its plane, with no symmetry and no vibrations. r²SCAN+rVV10 made 51 rough relaxations in a cell of 48 sites at one k-point, from different sites, remade bonds, random moves and net spins, and from the lowest neutral shapes among 120 relaxations in the learned potential PET-MAD and in another. r²SCAN+rVV10 relaxed the lowest few at each charge in the main cell of 108 sites at Γ, and HSE06, which has no dispersion here, relaxed the lowest few of those, and each charge's shape at the next. r²SCAN+rVV10 also tried HSE06's lowest. rev-vdW-DF2 relaxed only r²SCAN+rVV10's lowest, or failing that HSE06's. Each of these three functionals has its own lattice, which is strained and held. Forces were brought under 0.025 eV/Å. The charges from −2 to +2 were tried. The screened hybrid is a single point on HSE06's structure. It is r²SCAN with a share of exact exchange that follows the sheet's calculated screening, from 6% at short range to 100% at long range. Spin–orbit coupling is only in the values that name it, which are single points with any moment along the normal. Each listed charge's lowest state in the main cell was tested by our DFT code's search for lower electronic states. A charged cell is corrected to a lone defect by our own form of the dielectric-slab correction (after Komsa and others, Phys. Rev. X 4, 031044), with r²SCAN+rVV10's static polarisabilities and the far atoms' potentials.", "lab_check_and_known_error": "This kind missed its lab check for levels, sites and ionisation energies, and passed it for the type of doping. The levels were measured by tunnelling in Mo and W dichalcogenides on substrates, while these sheets are free, and are themselves uncertain by 0.1 to 0.35 eV. With spin–orbit shifts added, HSE06's one-electron levels missed 21 measured depths by 0.30 eV on average (14% of the gap, against a mark of 10%), mostly by being shallower, and ordered 87% of clearly different pairs rightly. Its charge transition levels missed 12 by 0.29 eV (15%), the screened hybrid's by 0.27 (14%), and both ordered only 55% rightly. HSE06 had the measured type of doping in 24 of 26 cases, and the site, shape or spin in 10 of 14, some of them measured on thicker crystals, and two hosts' ionisation energies missed by 3% on average. Before doubtful measurements were set aside those were 25 of 29, 10 of 15 and, for three hosts, 6%. No formation energy was checked against a measurement. In r²SCAN+rVV10, and mostly in Mo and W dichalcogenides, a cell about twice as large moved formation energies and levels by 0.02 eV on average (under 1% of the mean energy or gap), though a shallow carrier's can move by 0.2. In that functional VASP repeated 49 formation energies to 0.02 eV on average (0.7% of their mean size), and 99 levels to under 0.01 eV (0.3% of the gap). In 59 cases from across this kind, a search with three times the starts found an HSE06 state that was over 0.1 eV lower (4% of a typical gap) at 10 of 195 charges, by up to 0.85 eV, though at none in a Mo or W dichalcogenide.", "definitions": "A defect counts as named while its guests stay near their sites and no other atom leaves its own by most of a bond. Other defects of the same atoms, such as swaps, weren't searched in full. Charge transition levels are thermodynamic, between the lowest shapes and spins found at each charge, and include the weakly screened energy of charging a sheet in vacuum. Of the band gaps, only the screened hybrid's and G₀W₀'s have that energy too, so a level just beyond another method's edge (a negative depth) can be inside a free sheet's gap. The screened hybrid's depths can be a few tenths of an eV too large, as its gap is mostly wider than G₀W₀'s and lacks spin–orbit coupling. A substrate or a dielectric would narrow the gap, and make donors and acceptors shallower. A carrier spreads over the cell if its mean weight on the outer half of the atoms is over 60% of that on all. A charge that is only such a carrier isn't counted, and a method that doesn't hold a charge has no value for its levels. A defect that is positive at mid-gap acts as a donor, and one that is negative as an acceptor, while a neutral one may still be a deep trap. There two charges are given where a level lies within 0.1 eV, and a neutral defect's spread carrier counts as given up. The screening length is 2π times the in-plane polarisability. One-electron levels are Kohn–Sham eigenvalues above that method's valence band, aligned by the far atoms with no charge correction. They're among the ten bands on either side of the last filled one, less those that spread over the cell. Without spin or spin–orbit coupling each holds two electrons. HSE06's solid reservoirs have r²SCAN+rVV10's cells, which are scaled to its own minimum unless they hold layers, chains or molecules. In a limit that is rich in one of the host's elements, the monolayer sets the other's, and no further compound is considered. A method in which the monolayer is unstable against its elements has no such limits. Heights count from the bent sheet, and nearest atoms are in Å from the defect's middle, with z along the normal. Moments are Hirshfeld's. A small v is a vacancy.", "notes": ["At the charge +2, r²SCAN+rVV10 didn't hold a further hole at the defect.", "At the charge +1, HSE06 didn't hold a further hole at the defect.", "At the charge -2, r²SCAN+rVV10 didn't hold a further electron at the defect."], "host_values": {"lattice_constants_Å": {"HSE06": [3.285], "r²SCAN+rVV10": [3.297], "rev-vdW-DF2": [3.3]}, "bonds_in_HSE06_Å": {"W–S": [2.43]}, "band_gap_eV": {"HSE06": 1.38, "screened hybrid": 1.91, "r²SCAN+rVV10": 1.02, "rev-vdW-DF2": 1.01, "r²SCAN+rVV10 with spin–orbit coupling": 0.99}, "valence_band_from_the_vacuum_eV": {"HSE06": -5.89, "screened hybrid": -6.17, "r²SCAN+rVV10": -5.69, "rev-vdW-DF2": -5.74, "r²SCAN+rVV10 with spin–orbit coupling": -5.67}, "static_screening_length_in_r²SCAN+rVV10_Å": 41.2, "formation_energy_eV_per_formula_unit": {"HSE06": -2.58, "r²SCAN+rVV10": -2.39, "rev-vdW-DF2": -2.34}}, "formation_energy_when_neutral_eV": {"from black P and α-S": {"HSE06": 1.83, "r²SCAN+rVV10": 1.74, "rev-vdW-DF2": 1.68}, "on the two limits": "They are lower bounds, since a guest's own compounds with the host's elements may form first, which can raise them by several eV.", "W-rich, with P from black P": {"HSE06": 0.54, "r²SCAN+rVV10": 0.54, "rev-vdW-DF2": 0.51}, "S-rich, with P from black P": {"HSE06": 1.83, "r²SCAN+rVV10": 1.74, "rev-vdW-DF2": 1.68}}, "charge_with_the_Fermi_level_at_mid_gap": {"HSE06": "-1", "screened hybrid": "0 or -1", "r²SCAN+rVV10": "0 or -1", "rev-vdW-DF2": "0 or -1"}, "charges_stable_within_the_gap": {"HSE06": [0, -1], "screened hybrid": [0, -1]}, "charge_transition_levels": [{"transition": "(0/-1)", "from_the_vacuum_eV": {"HSE06": -5.33, "screened hybrid": -5.31, "r²SCAN+rVV10": -5.21, "rev-vdW-DF2": -5.27, "r²SCAN+rVV10 with spin–orbit coupling": -5.2}, "above_the_valence_band_eV": {"HSE06": 0.56, "screened hybrid": 0.86, "r²SCAN+rVV10": 0.48, "rev-vdW-DF2": 0.47, "r²SCAN+rVV10 with spin–orbit coupling": 0.47}, "below_the_conduction_band_eV": {"HSE06": 0.82, "screened hybrid": 1.05, "r²SCAN+rVV10": 0.54, "rev-vdW-DF2": 0.54, "r²SCAN+rVV10 with spin–orbit coupling": 0.51}}], "agreement_of_the_methods": "HSE06, r²SCAN+rVV10 and rev-vdW-DF2 agree on the sign of the formation energy from the elements, and span 0.15 eV, or 8% of the largest. HSE06, screened hybrid, r²SCAN+rVV10 and rev-vdW-DF2 agree on its charge at mid-gap, though a level lies close to there. From the vacuum, the 4 functionals' (0/-1) levels span 0.12 eV, or 9% of HSE06's gap.", "states": [{"charge": 0, "method": "HSE06", "net_spin_μB": 1, "structure": "One P lies on a site of S, with 3 W at 2.43 Å.", "largest_moments_μB": ["P 0.17", "W 0.09", "W 0.09", "W 0.09"], "Bader_charges_e": ["P -0.56"], "one_electron_levels_in_the_gap_eV": {"HSE06": ["0.34: down, empty, 53% on W, 31% on S, 16% on P"], "r²SCAN+rVV10 with spin–orbit coupling": ["0.14: empty"]}, "nearest_atoms": ["P 0.00 0.00 1.52", "W 0.00 -1.90 0.00", "W 1.65 0.95 0.01", "W -1.64 0.95 0.00", "S 0.00 0.00 -1.52", "S -1.64 2.86 1.51", "S -3.30 -0.01 1.51", "S 1.65 -2.85 1.52", "S 3.30 -0.01 1.52", "S 1.64 2.86 1.51", "S -1.65 -2.85 1.51"]}, {"charge": -1, "method": "HSE06", "net_spin_μB": 0, "structure": "One P lies 0.06 Å outwards from a site of S, with 3 W at 2.47 Å.", "Bader_charges_e": ["P -0.58"], "one_electron_levels_in_the_gap_eV": {"HSE06": ["0.10: filled, 58% on W, 36% on S, 6% on P"], "r²SCAN+rVV10 with spin–orbit coupling": ["0.11 (×2): filled"]}, "charge_correction_eV": 0.74, "nearest_atoms": ["P 0.00 0.00 1.58", "W 0.00 -1.89 -0.01", "W 1.63 0.94 -0.01", "W -1.63 0.94 -0.01", "S 0.00 0.00 -1.54", "S -1.64 2.84 1.51", "S 1.64 -2.84 1.51", "S 3.28 0.00 1.51", "S 1.64 2.84 1.51", "S -3.28 0.00 1.51", "S -1.64 -2.84 1.51"]}], "run_times": ["r²SCAN+rVV10 single point in our DFT code (48 atoms): 14 s on 4 vCPUs (AMD EPYC).", "r²SCAN+rVV10 rough relaxations of the search, up to eight in turn, in our DFT code, 13 runs (48 atoms): 25 to 993 s each on 4 vCPUs (AMD EPYC 9755).", "relaxations with a learned potential, and not DFT (48 atoms): 4 s on one shared H100.", "relaxations with the learned potential PET-MAD, and not DFT (48 atoms): 73 s on 16 vCPUs (AMD EPYC).", "r²SCAN+rVV10 single point in our DFT code, 4 runs (108 atoms): 31 to 106 s each on 16 vCPUs (AMD EPYC, Intel Xeon, Intel Xeon 6975P-C, Intel Xeon Platinum 8488C).", "r²SCAN+rVV10 relaxation in our DFT code, 6 runs (108 atoms): 61 to 245 s each on 16 vCPUs (AMD EPYC 9755, Intel Xeon 6975P-C).", "HSE06 single point in our DFT code (108 atoms): 100 s on 16 vCPUs (AMD EPYC).", "HSE06 relaxation in our DFT code, 3 runs (108 atoms): 11 to 20 s each on one H100.", "HSE06 search for a lower electronic state in our DFT code, 2 runs (108 atoms): 33 to 41 s each on one H100.", "r²SCAN+rVV10 search for a lower electronic state in our DFT code, 2 runs (108 atoms): 267 to 438 s each on 16 vCPUs (AMD EPYC 9755, Intel Xeon 6975P-C).", "screened hybrid single point in our DFT code (108 atoms): 735 s on 16 vCPUs (AMD EPYC).", "screened hybrid single point with a search for a lower electronic state in our DFT code, 2 runs (108 atoms): 32 to 85 s each on one H100.", "rev-vdW-DF2 single point in our DFT code (108 atoms): 43 s on 16 vCPUs (Intel Xeon).", "rev-vdW-DF2 relaxation with a search for a lower electronic state in our DFT code, 2 runs (108 atoms): 66 to 180 s each on 16 vCPUs (Intel Xeon 6975P-C).", "r²SCAN+rVV10 spin–orbit single point in our DFT code (108 atoms): 14 s on one H100.", "r²SCAN+rVV10 spin–orbit single point with a search for a lower electronic state in our DFT code, 2 runs (108 atoms): 16 to 30 s each on one H100."]}